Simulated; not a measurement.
{"formula": "Pt3GeSi2", "space_group": "P2_1/m", "property": "optical response and colour of a metal", "method": {"name": "r²SCAN", "program": "dft", "known_error": "In our tests on 21 metals, its reflectance near 633 nm missed the measured one by 4 percentage points in the median, but by 19 to 28 in copper, TiN and AuAl₂, and in an earlier test by 38 in VN."}, "notes": ["The spectrum is that of independent particles, without local fields or spin–orbit coupling. The free electrons' damping isn't calculated, but taken as 0.1 eV. The transitions between bands are smeared by 0.1 eV, and their lifetimes, which would smooth peaks and dips, are left out.", "A reflectance is a flat surface's at normal incidence, and the colour is that of its mirror reflection in daylight. They and ε are means over polarisations. The film is free-standing and has that mean ε, and the sunlight is AM1.5G. The sphere is far smaller than the wavelength, and a value for a range is a mean over photon energy.", "The lowest plasmon is taken as the first energy at which ε₁ rises through zero with an ε₂ under 2, or under 5 if that zero is sharp. The strongest peak of energy loss can lie far higher. Over 8 eV ε₁ often grazes zero, so the plasmon can be many eV wide, and another zero could have counted. Its energy hasn't been tested against measurement."], "structure": {"cell": {"a": 6.007, "b": 3.475, "c": 9.058, "beta": 101.14}, "sites": [["Pt", "2e", 0.0942, 0.25, 0.1507], ["Pt", "2e", 0.309, 0.25, 0.8266], ["Pt", "2e", 0.3182, 0.25, 0.505], ["Ge", "2e", 0.9537, 0.25, 0.6228], ["Si", "2e", 0.4938, 0.25, 0.2861], ["Si", "2e", 0.701, 0.25, 0.9633]], "relaxed_in": "r²SCAN", "starting_structure": "a calculated one from the Alexandria database"}, "values": {"unscreened_plasma_energy_of_free_electrons_eV": 4.39, "least_unscreened_plasma_energy_over_polarisations_eV": 3.33, "polarisation_of_plasmon_and_onset": "in the direction in which the crystal conducts best", "lowest_plasmon_eV": 20.08, "interband_onset_eV": null, "reflectance_percent": {"450 nm": 46, "550 nm": 49, "633 nm": 49, "650 nm": 50}, "permittivity_at_633_nm": {"ε1": 4.2, "ε2": 16}, "interband_ε2": {"0.5 eV": 67, "0.75 eV": 40, "1 eV": 28, "1.25 eV": 20, "1.5 eV": 18, "2 eV": 16, "3 eV": 16, "5 eV": 10}, "colour_CIELAB": {"L*": 75, "a*": 0, "b*": 2, "C*": 2}, "sunlight_absorbed_by_an_opaque_piece_percent": 45, "daylight_through_a_10_nm_film_percent": 27, "width_of_hyperbolic_range_eV": 0.0, "absorption_of_a_small_sphere_in_water_um2_per_um3": {"400 to 700 nm": 13, "700 to 1350 nm": 5.8}, "mean_interband_ε2_from_800_to_2500_nm": 32}, "ground_state": {"method": "r²SCAN", "program": "dft", "energy_above_hull_meV_per_atom": 84, "magnetic_order": "none"}, "notes_on_the_results": {"notes": ["The free electrons' plasma energy is 4.39 eV (5.3 perpendicular to the ab plane, 4.3 along b and 3.3 along a). The plasmon is given for light polarised in the direction in which the crystal conducts best. That polarisation's ε₁ first rises through zero at 2.09 eV, but with an ε₂ of 16 that is too damped to count as a plasmon. The lowest zero that is sharp, or has little loss, is the plasmon at 20.08 eV.", "For light polarised in the direction in which the crystal conducts best, the ε₂ of the transitions between bands is already over 1 at 0.3 eV, the lowest energy that is looked at, so no onset is given. A clear window, in which it stays under 1 just above the plasmon, is looked for only where the plasmon lies under 5 eV.", "At 633 nm, by axis, ε is −2.1 + 16i nearly perpendicular to the ab plane, 0.76 + 18i along b and 14 + 15i at 4° from a. Depending on the polarisation, the reflectance runs from 45 to 52%, a contrast of 8 points by the unrounded values.", "The absorption of a small sphere of it in water has no strong, clear peak between 0.5 and 5 eV, but rises to 46 μm² per μm³ by 5 eV. The sphere's plasmon needs ε₁ near −3.5 and a small ε₂.", "From 3.31 eV to 4.65 eV, ε₁ is negative for one polarisation and positive for another, and that is the widest of several such stretches. But to count as hyperbolic it has to be larger in size than ε₂ in both, and no such range is 0.05 eV wide. Within that stretch it comes nearest at 3.88 eV, where ε is −0.98 + 12i nearly perpendicular to the ab plane and 5.0 + 13i at 4° from a."]}, "run_times": {"this_property": ["r²SCAN single point with independent-particle optics (12 atoms, 336 k-points, 168-point k-mesh for the optics, 165 bands, k·p interpolation between the k-points): 46 s on 16 vCPUs (AMD EPYC)."]}}